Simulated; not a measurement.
{"formula": "Sr3Ga3SbSi2O14", "space_group": "P321", "property": "electronic permittivity and Born charges", "method": {"name": "HSE06 perturbation theory, with the ions held, on the structure from r²SCAN", "program": "dft", "known_error": "In our tests of HSE06 on 19 crystals without moments, the electronic permittivity was typically 2% from the measured one, and at worst 35% too low."}, "notes": ["Those differ slightly, which adds to the error of any difference between the runs, and can by itself fail a check.", "The indices and the reflectance, at normal incidence, hold well below the gap and above the vibrations, and the polarisability is by Clausius and Mossotti's relation. A single permittivity is a mean over directions, and the single index and the reflectance follow from the mean electronic permittivity. The principal indices are listed lowest first, and the birefringence is their spread.", "Tensors have x along a and y in the plane of a and b, and a Born tensor is that of the atom at its site's listed position, with a row for each direction of the field. An element's sites are numbered in the structure's order.", "The structure's stability wasn't tested in HSE06.", "The values leave out spin–orbit coupling.", "The remaining notes are on the crystal's structure and ground state.", "The gap in r²SCAN is typically 20 to 30% too narrow, by our tests."], "caution": "Some of these results are doubtful; see the notes after them.", "values": {"electronic_permittivity": 3.0, "refractive_index": 1.73, "principal_refractive_indices": [1.725, 1.725, 1.749], "birefringence": 0.024, "reflectance_below_the_gap": 0.072, "electronic_polarisability_Å3_per_formula_unit": 28.9, "electronic_permittivity_tensor": [[2.97, 0, 0], [0, 2.97, 0], [0, 0, 3.06]], "born_charges_e": [{"site": "Sr", "mean": 2.53, "tensor": [[2.71, 0, 0], [0, 2.45, -0.04], [0, -0.06, 2.42]]}, {"site": "Ga", "mean": 2.9, "tensor": [[3.08, 0, 0], [0, 2.65, 0.25], [0, -0.23, 2.97]]}, {"site": "Sb", "mean": 4.39, "tensor": [[4.02, 0, 0], [0, 4.02, 0], [0, 0, 5.11]]}, {"site": "Si", "mean": 3.06, "tensor": [[3.15, 0.03, 0], [-0.03, 3.15, 0], [0, 0, 2.89]]}, {"site": "O1", "mean": -1.82, "tensor": [[-1.65, 0.02, 0], [-0.02, -1.65, 0], [0, 0, -2.15]]}, {"site": "O2", "mean": -1.92, "tensor": [[-1.64, -0.02, 0.36], [-0.02, -1.96, 0.39], [0.36, 0.32, -2.16]]}, {"site": "O3", "mean": -1.94, "tensor": [[-2.66, 0.25, -0.1], [0.27, -1.52, -0.09], [-0.08, -0.11, -1.63]]}]}, "structure": {"cell": {"a": 8.286, "c": 5.091}, "sites": [["Sr", "3e", 0.4324, 0, 0], ["Ga", "3f", 0.7493, 0, 0.5], ["Sb", "1a", 0, 0, 0], ["Si", "2d", "1/3", "2/3", 0.4674], ["O", "2d", "1/3", "2/3", 0.7812], ["O", "6g", 0.094, 0.2223, 0.7711], ["O", "6g", 0.1681, 0.6952, 0.3348]], "relaxed_in": "r²SCAN", "starting_structure": "a calculated one from the Materials Cloud three-dimensional crystals database, as copied in the data set Massive Atomic Diversity"}, "ground_state": {"method": "r²SCAN", "program": "dft", "energy_above_hull_meV_per_atom": 0, "magnetic_order": "none"}, "notes_on_the_results": {"notes": ["The field's k-mesh was a little too coarse. So HSE06's response is corrected by two thirds of the change that r²SCAN shows from that mesh to a converged one, since HSE06's electronic permittivity changed by about that share in our tests. Uncorrected, the mean electronic permittivity is 2.99."]}, "run_times": {"this_property": ["HSE06 single point (23 atoms, 9 k-points): 18 s on 16 vCPUs (AMD EPYC).", "HSE06 DFPT permittivity and Born charges with their ground state (23 atoms, 9 k-points): 5.6 min on 16 vCPUs (AMD EPYC).", "r²SCAN DFPT permittivity and Born charges with their ground state (23 atoms, 9 k-points): 75 s on 4 vCPUs (AMD EPYC).", "r²SCAN DFPT permittivity and Born charges with their ground state (23 atoms, 36 k-points, 36-point k-mesh for the density and further k-points of its own for the field's response): 16 s on 16 vCPUs (AMD EPYC).", "Together these used 1.7 vCPU-hours."]}}